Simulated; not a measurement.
{"formula": "Pb2O(SeO4)", "space_group": "C2/m", "property": "lattice thermal conductivity", "of": {"temperature_K": 300}, "method": {"name": "the phonons' Boltzmann equation with three-phonon, four-phonon and isotope scattering, and wave-like tunnelling between branches, on forces from r²SCAN", "program": "The DFT code, phono3py 4.13 and FourPhonon 1.3, with our own scripts for the force constants", "known_error": "In our tests near 300 K, some in PBEsol, crystals that were too anharmonic for this method or had imaginary modes came out at 0.3 to 4 times the measured value."}, "notes": ["The crystal is taken as perfectly ordered, and any mixing of its elements on one kind of site, as in a solid solution, would usually lower the conductivity, and greatly if their masses differ widely.", "An element's sites are numbered in the order in which the structure lists them.", "Wavevectors q are in the reciprocal axes of the conventional cell.", "The vibrations are calculated without spin–orbit coupling, which can shift them with such heavy atoms.", "The remaining notes are on the crystal's structure and ground state.", "The gap in r²SCAN is typically 20 to 30% too narrow, by our tests."], "caution": "Some of these results are doubtful; see the notes after them.", "values": {"conductivity_W_per_m_K": null}, "structure": {"cell": {"a": 14.093, "b": 5.75, "c": 7.21, "beta": 114.62}, "sites": [["Pb", "4i", 0.0186, 0, 0.2633], ["Pb", "4i", 0.3579, 0, 0.8894], ["Se", "4i", 0.3325, 0, 0.3405], ["O", "4g", 0, 0.2465, 0], ["O", "4i", 0.2091, 0, 0.3058], ["O", "4i", 0.4092, 0, 0.5871], ["O", "8j", 0.1458, 0.2686, 0.7718]], "relaxed_in": "r²SCAN", "starting_structure": "a calculated one from the Open Quantum Materials Database"}, "ground_state": {"method": "r²SCAN", "program": "dft", "energy_above_hull_meV_per_atom": 0, "magnetic_order": "none"}, "notes_on_the_results": {"notes": ["The conductivity isn't settled, since at 300 K the calculated widths of its phonons are on average 24.3% of their frequencies, counting none as over 100%, and we trust this perturbation theory only up to 8%. Without four-phonon scattering, whose calculated rates are unsure once they are so high, the mean width would be 8.1%. The fitted force constants give no imaginary phonon.", "The solution itself came to 0.60 W/(m K), as a mean over directions. That and the figures below may be far off, and count as no values. In our tests, crystals that were too anharmonic mostly came out at 0.4 to 0.9 times their measured conductivities, but CuI at 4 times. The force constants were fitted to the forces in 86 randomly displaced supercells, with Born charges found by perturbation theory with r²SCAN.", "By direction, the solution came to 0.52 W/(m K) along a, 0.68 along b and 0.62 along c, and its principal values are 0.49, 0.62 and 0.68. The lowest lies 2° from the normal to b and c.", "The heat capacity is 2.00 MJ/(m³ K). In displacements as large as classical thermal motion's, the cubic forces are 16% of the harmonic ones. The strongest bonds set that figure, which says little of a loosely held atom. Over all the modes, most of which carry little heat, the phonons' widths are on average 24.3% of their frequencies, and would be 8.1% without four-phonon scattering. Four-phonon collisions make 39% of the scattering of those that carry the heat.", "Half of the heat is carried by phonons below 56 cm⁻¹, and nine tenths below 417, in a spectrum that reaches 889 and whose widest gap runs from 482 to 821. Half is carried by free paths of over 0.74 nm, in modes that hold 3.9% of the heat capacity. Half is carried by phonons that are faster than 1.6 km/s, and half by those that live longer than 0.59 ps. These medians follow whichever modes still carry the heat, so more scattering can raise them.", "By frequency, in steps of 50 cm⁻¹ from zero, the shares of the heat are 48, 8, 6, 1, 0, 3, 13, 8 and 9%, with 4% above 450. By branch, counted from the lowest at each wavevector, the first 6 carry 13, 19, 15, 2, 1 and 1%, and the other 42 together 49%.", "These are the 8 modes with the largest shares of the heat on this mesh of 378 wavevectors, each with its number of equivalent wavevectors, its frequency, speed and lifetime, and their joint share: branch 2 at q = (0, 0, 1/7), ×2, 12 cm⁻¹, 2.1 km/s, 13 ps, 3.9%; branch 3 at q = (0, 1/9, 0), ×2, 21 cm⁻¹, 3.1 km/s, 3.9 ps, 2.5%; branch 3 at q = (0, 0, 1/7), ×2, 23 cm⁻¹, 3.0 km/s, 3.7 ps, 2.3%; branch 3 at q = (1/3, 0, −1/7), ×2, 25 cm⁻¹, 2.8 km/s, 3.3 ps, 2.2%; branch 3 at q = (1/3, 0, 0), ×2, 28 cm⁻¹, 2.9 km/s, 2.9 ps, 2.0%; branch 2 at q = (1/3, 1/9, 1/7), ×4, 27 cm⁻¹, 2.3 km/s, 2.1 ps, 1.1%; branch 2 at q = (2/3, 0, −1/7), ×2, 27 cm⁻¹, 2.4 km/s, 3.0 ps, 1.0%; branch 3 at q = (1/3, 1/9, −1/7), ×4, 29 cm⁻¹, 2.2 km/s, 1.5 ps, 0.9%. The modes nearest Γ also stand for the longer waves that the mesh misses, so their shares, and those of the lowest frequencies, depend on the mesh. The four-phonon rates are sampled at random, so the lifetime and share of a mode that is scattered mostly that way can be far off.", "It would be 35% higher without four-phonon scattering, the same with one isotope of each element, and the same by relaxation times, which treat every collision as resisting the flow. Tunnelling between modes gives 66% of it, or 0.39 W/(m K), which is left out of the shares of the heat above. Our own correction for the longest sound waves, which phono3py's mesh samples poorly, gives 3% of the conductivity. In grains of 100 nm, whose walls scatter every phonon, it is 0.59 W/(m K), or 98% as much. That includes 0.39 W/(m K) of tunnelling, which was calculated again with the walls' scattering added to the modes' widths. Of the heat in those grains, tunnelling aside, half is carried below 63 cm⁻¹ and nine tenths below 418, and the lowest three branches carry 45%. With tunnelling, the conductivity within such a grain is 0.51 W/(m K) along a, 0.68 along b and 0.61 along c. Tunnelling isn't calculated again for the mean values without four-phonon scattering and with one isotope of each element, but is held at 0.39 W/(m K).", "By the fitted force constants, the lowest optical mode at Γ is 41 cm⁻¹, with 89% of its kinetic energy on Pb (58% on Pb2 and 30% on Pb1); and the lowest mode of the waves that double the cell, at the zone-boundary point q = (1, 0, 0), is 16 cm⁻¹, moving the atoms mostly along b, with 94% of its kinetic energy on Pb (50% on Pb2 and 44% on Pb1). Under 40 cm⁻¹ the fit can be off by tens of cm⁻¹, and can hide a weak instability. A mode can be low because its atoms are heavy, so these shares needn't show which atom is held most loosely.", "At 300 K its phonons are strongly damped. Heat then also shifts their frequencies, which is left out, and can change the value by a third or more.", "A separate calculation of its harmonic spectrum, by frozen waves, found no imaginary mode at its own wavevectors."]}, "run_times": {"this_property": ["Drawing of randomly displaced supercells: 2 s on 4 vCPUs (AMD EPYC).", "r²SCAN single point, 74 runs: from 7 s (48 atoms, 2×2×2 k-mesh) to 25 s (48 atoms, 18 k-points) on 16 vCPUs (AMD EPYC), summing to 17 min.", "r²SCAN single point, 16 runs: from 14 s (48 atoms, 3 k-points) to 27 s (80 atoms, 2 k-points) on 4 vCPUs (AMD EPYC), summing to 5.5 min.", "r²SCAN DFPT permittivity and Born charges with their ground state (16 atoms, 48 k-points, further k-points of its own for the field's response): 19 s on 16 vCPUs (AMD EPYC).", "phono3py and FourPhonon, phonon Boltzmann transport with three-phonon scattering and randomly sampled four-phonon processes, after a fit of force constants to given forces (16 atoms, 378 three-phonon q-points): 4.9 min on 16 vCPUs (Intel Xeon).", "Together these used 6.3 vCPU-hours."]}}